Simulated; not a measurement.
{"property": "formation energy and charge levels of a defect in a 2D semiconductor or insulator", "host": "monolayer GeS (puckered)", "formula": "GeS", "defect": "Se on a site of S", "symbol": "Se_S", "series": ["Atoms on a site of S, in monolayer GeS, with what is put in changing", "Monolayers with Se on the site of an anion, with the host changing"], "method": "Plane-wave PAW DFT in our DFT code, on a free-standing monolayer that repeats only in its plane, with no symmetry and no vibrations. r²SCAN+rVV10 made 116 rough relaxations in a cell of 48 sites at one k-point, from different sites, remade bonds, random moves and net spins, and from the lowest neutral shapes among 120 relaxations in the learned potential PET-MAD and in another. r²SCAN+rVV10 relaxed the lowest few at each charge in the main cell of 100 sites at Γ, and HSE06, which has no dispersion here, relaxed the lowest few of those, and each charge's shape at the next. r²SCAN+rVV10 also tried HSE06's lowest. rev-vdW-DF2 relaxed only r²SCAN+rVV10's lowest, or failing that HSE06's. Each of these three functionals has its own lattice, which is held. Forces were brought under 0.025 eV/Å. The charges from −2 to +2 were tried. The screened hybrid is a single point on HSE06's structure. It is r²SCAN with a share of exact exchange that follows the sheet's calculated screening, from 12% at short range to 100% at long range. Spin–orbit coupling is only in the values that name it, which are single points with any moment along the normal. Each listed charge's lowest state in the main cell was tested by our DFT code's search for lower electronic states. A charged cell is corrected to a lone defect by our own form of the dielectric-slab correction (after Komsa and others, Phys. Rev. X 4, 031044), with r²SCAN+rVV10's static polarisabilities and the far atoms' potentials. VASP 6.6.1 repeated r²SCAN+rVV10's structures as single points.", "lab_check_and_known_error": "This kind missed its lab check for levels, sites and ionisation energies, and passed it for the type of doping. The levels were measured by tunnelling in Mo and W dichalcogenides on substrates, while these sheets are free, and are themselves uncertain by 0.1 to 0.35 eV. With spin–orbit shifts added, HSE06's one-electron levels missed 21 measured depths by 0.30 eV on average (14% of the gap, against a mark of 10%), mostly by being shallower, and ordered 87% of clearly different pairs rightly. Its charge transition levels missed 12 by 0.29 eV (15%), the screened hybrid's by 0.27 (14%), and both ordered only 55% rightly. HSE06 had the measured type of doping in 24 of 26 cases, and the site, shape or spin in 10 of 14, some of them measured on thicker crystals, and two hosts' ionisation energies missed by 3% on average. Before doubtful measurements were set aside those were 25 of 29, 10 of 15 and, for three hosts, 6%. No formation energy was checked against a measurement. In r²SCAN+rVV10, and mostly in Mo and W dichalcogenides, a cell about twice as large moved formation energies and levels by 0.02 eV on average (under 1% of the mean energy or gap), though a shallow carrier's can move by 0.2. In that functional VASP repeated 49 formation energies to 0.02 eV on average (0.7% of their mean size), and 99 levels to under 0.01 eV (0.3% of the gap). In 59 cases from across this kind, a search with three times the starts found an HSE06 state that was over 0.1 eV lower (4% of a typical gap) at 10 of 195 charges, by up to 0.85 eV, though at none in a Mo or W dichalcogenide.", "definitions": "A defect counts as named while its guests stay near their sites and no other atom leaves its own by most of a bond. Other defects of the same atoms, such as swaps, weren't searched in full. Charge transition levels are thermodynamic, between the lowest shapes and spins found at each charge, and include the weakly screened energy of charging a sheet in vacuum. Of the band gaps, only the screened hybrid's and G₀W₀'s have that energy too, so a level just beyond another method's edge (a negative depth) can be inside a free sheet's gap. The screened hybrid's depths can be a few tenths of an eV too large, as its gap is mostly wider than G₀W₀'s and lacks spin–orbit coupling. A substrate or a dielectric would narrow the gap, and make donors and acceptors shallower. A carrier spreads over the cell if its mean weight on the outer half of the atoms is over 60% of that on all. A charge that is only such a carrier isn't counted, and a method that doesn't hold a charge has no value for its levels. A defect that is positive at mid-gap acts as a donor, and one that is negative as an acceptor, while a neutral one may still be a deep trap. There two charges are given where a level lies within 0.1 eV, and a neutral defect's spread carrier counts as given up. The screening length is 2π times the in-plane polarisability. One-electron levels are Kohn–Sham eigenvalues above that method's valence band, aligned by the far atoms with no charge correction. They're among the ten bands on either side of the last filled one, less those that spread over the cell. Without spin or spin–orbit coupling each holds two electrons. HSE06's solid reservoirs have r²SCAN+rVV10's cells, which are scaled to its own minimum unless they hold layers, chains or molecules. In a limit that is rich in one of the host's elements, the monolayer sets the other's, and no further compound is considered. A method in which the monolayer is unstable against its elements has no such limits. Heights count from the bent sheet, and nearest atoms are in Å from the defect's middle, with z along the normal. Moments are Hirshfeld's. A small v is a vacancy.", "notes": ["Se_S(+2) fits the model of its charge poorly, so its correction is less sure.", "Se_S(+2) ended with another shape in rev-vdW-DF2 than it started with.", "Se_S(+1) is counted, in r²SCAN+rVV10 and the runs that start from it, with another shape. There: One Ge lies 0.84 Å inwards and 1.35 Å sideways from a site of S, with 1 Se at 2.31 Å, 2 S at 2.33 Å and 1 Ge at 2.61 Å. From it, that site's other neighbours are 1 Ge at 3.80 Å. One Se lies 1.15 Å outwards and 0.71 Å sideways from a site of S, with 2 Ge at 2.31 and 2.50 Å. A site of Ge is empty, and around it S–S is 3.59 Å, against 3.53 Å in the perfect sheet. Those two sites are 2.40 Å apart. The sheet bends by 0.4 Å across the cell.", "Se_S(+1) ended with another shape in rev-vdW-DF2 than it started with.", "Se_S(-2) fits the model of its charge poorly, so its correction is less sure.", "In the screened hybrid the charge +1 isn't listed as stable, since it's the lowest only at Fermi levels where the perfect sheet itself traps carriers, or within 0.05 eV of those.", "In the screened hybrid the charge -1 isn't listed as stable, since it's the lowest only at Fermi levels where the perfect sheet itself traps carriers, or within 0.05 eV of those.", "In the screened hybrid the charge -2 isn't listed as stable, since it's the lowest only at Fermi levels where the perfect sheet itself traps carriers, or within 0.05 eV of those."], "host_values": {"lattice_constants_Å": {"HSE06": [3.543, 4.653], "r²SCAN+rVV10": [3.533, 4.606], "rev-vdW-DF2": [3.67, 4.376]}, "bonds_in_HSE06_Å": {"Ge–S": [2.4, 2.41]}, "band_gap_eV": {"HSE06": 2.46, "screened hybrid": 3.46, "r²SCAN+rVV10": 1.98, "rev-vdW-DF2": 1.65, "r²SCAN+rVV10 with spin–orbit coupling": 1.96, "G₀W₀ from r²SCAN, on HSE06's structure": 3.44}, "valence_band_from_the_vacuum_eV": {"HSE06": -5.59, "screened hybrid": -6.14, "r²SCAN+rVV10": -5.34, "rev-vdW-DF2": -5.16, "r²SCAN+rVV10 with spin–orbit coupling": -5.34}, "static_screening_length_in_r²SCAN+rVV10_Å": 34.8, "carriers_trapped_by_the_perfect_sheet": {"about": "In the same cells and methods, the sheet with no defect was searched for a pair of holes or of electrons that traps itself, from joined atoms and broken bonds, and in HSE06 for a single carrier, from a few distortions. A positive depth means that they are lower trapped than in the band, and a negative one that the state is metastable. No barrier to trapping was calculated, and none of this was checked against a measurement.", "states": [{"carriers": "an electron", "structure_in_HSE06": "No bond is made or broken. The sheet bends by 0.1 Å across the cell. The largest moment is 0.28 μB, on Ge.", "transition": "(0/-1)", "below_the_conduction_band_eV": {"HSE06": -0.33, "screened hybrid": 0.19}}, {"carriers": "two electrons", "structure_in_HSE06": "One S lies 0.87 Å outwards and 0.64 Å sideways from a site of S, with 2 Ge at 2.31 Å. From it, that site's other neighbours are 1 Ge at 3.06 Å. Of the host's atoms, these have drawn apart: Ge–S from 2.41 to 3.12 Å and Ge–S from 2.41 to 3.13 Å. The sheet bends by 0.4 Å across the cell.", "transition": "(0/-2)", "below_the_conduction_band_eV": {"HSE06": -0.29, "screened hybrid": 0.2, "r²SCAN+rVV10": -0.5}}, {"carriers": "a hole", "structure_in_HSE06": "No bond is made or broken. The sheet bends by 0.2 Å across the cell. The largest moment is 0.40 μB, on Ge.", "transition": "(+1/0)", "above_the_valence_band_eV": {"HSE06": -0.45, "screened hybrid": 0.01}}, {"carriers": "two holes", "structure_in_HSE06": "One S lies 0.40 Å outwards and 1.13 Å sideways from a site of S, with 3 Ge at 2.27, 2.50 and 2.58 Å. From it, that site's other neighbours are 1 Ge at 4.03 Å. The sheet bends by 0.5 Å across the cell.", "transition": "(+2/0)", "above_the_valence_band_eV": {"HSE06": -0.61, "screened hybrid": -0.24, "r²SCAN+rVV10": -0.97}}]}, "formation_energy_eV_per_formula_unit": {"HSE06": -0.44, "r²SCAN+rVV10": -0.32, "rev-vdW-DF2": -0.46}}, "formation_energy_when_neutral_eV": {"from solid Se (P3_121) and α-S": {"HSE06": 0.11, "r²SCAN+rVV10": 0.18, "rev-vdW-DF2": 0.21, "r²SCAN+rVV10 in VASP": 0.18}, "on the two limits": "They are lower bounds, since a guest's own compounds with the host's elements may form first, which can raise them by several eV.", "Ge-rich, with Se from solid Se (P3_121)": {"HSE06": -0.33, "r²SCAN+rVV10": -0.14, "rev-vdW-DF2": -0.26}, "S-rich, with Se from solid Se (P3_121)": {"HSE06": 0.11, "r²SCAN+rVV10": 0.18, "rev-vdW-DF2": 0.21}}, "charge_with_the_Fermi_level_at_mid_gap": {"HSE06": "0", "screened hybrid": "0", "r²SCAN+rVV10": "0", "rev-vdW-DF2": "0"}, "charges_stable_within_the_gap": {"HSE06": [0], "screened hybrid": [0]}, "charge_transition_levels": [{"transition": "(+2/+1)", "caution": "Some of these results are doubtful; see the notes after them.", "from_the_vacuum_eV": {"HSE06": -6.29, "screened hybrid": -6.54, "r²SCAN+rVV10": -6.16, "rev-vdW-DF2": -5.54, "r²SCAN+rVV10 with spin–orbit coupling": -6.16, "r²SCAN+rVV10 in VASP": -6.18}, "above_the_valence_band_eV": {"HSE06": -0.7, "screened hybrid": -0.4, "r²SCAN+rVV10": -0.82, "rev-vdW-DF2": -0.38, "r²SCAN+rVV10 with spin–orbit coupling": -0.83}, "below_the_conduction_band_eV": {"HSE06": 3.16, "screened hybrid": 3.86, "r²SCAN+rVV10": 2.8, "rev-vdW-DF2": 2.04, "r²SCAN+rVV10 with spin–orbit coupling": 2.78}, "notes_on_the_results": {"caution": ["In HSE06 and the screened hybrid the perfect sheet's own level for trapped holes is deeper than this one or within 0.2 eV of it, so in this step the defect holds them little better, if at all. At the charge +1, r²SCAN+rVV10 has another shape or spin than HSE06, and rev-vdW-DF2 starts from that. At the charge +2 the carrier is lower when spread over the cell in r²SCAN+rVV10, where a higher state that holds it is counted. At the charge +1 the carrier is lower when spread over the cell in HSE06 and r²SCAN+rVV10, where a higher state that holds it is counted."]}}, {"transition": "(+1/0)", "caution": "Some of these results are doubtful; see the notes after them.", "from_the_vacuum_eV": {"HSE06": -6.0, "screened hybrid": -6.12, "r²SCAN+rVV10": -6.33, "rev-vdW-DF2": -6.32, "r²SCAN+rVV10 with spin–orbit coupling": -6.33, "r²SCAN+rVV10 in VASP": -6.32}, "above_the_valence_band_eV": {"HSE06": -0.41, "screened hybrid": 0.02, "r²SCAN+rVV10": -0.99, "rev-vdW-DF2": -1.16, "r²SCAN+rVV10 with spin–orbit coupling": -0.99}, "below_the_conduction_band_eV": {"HSE06": 2.86, "screened hybrid": 3.44, "r²SCAN+rVV10": 2.97, "rev-vdW-DF2": 2.82, "r²SCAN+rVV10 with spin–orbit coupling": 2.95}, "notes_on_the_results": {"caution": ["The defect overlaps its images, so this value depends on the cell's size. In r²SCAN+rVV10 it moves by -0.13 eV from Γ to the zone's boundary. In HSE06 and the screened hybrid the perfect sheet's own level for trapped holes is deeper than this one or within 0.2 eV of it, so in this step the defect holds them little better, if at all. At the charge +1, r²SCAN+rVV10 has another shape or spin than HSE06, and rev-vdW-DF2 starts from that. At the charge +1 the carrier is lower when spread over the cell in HSE06 and r²SCAN+rVV10, where a higher state that holds it is counted."]}}, {"transition": "(0/-1)", "caution": "Some of these results are doubtful; see the notes after them.", "from_the_vacuum_eV": {"HSE06": -2.84, "screened hybrid": -2.89}, "above_the_valence_band_eV": {"HSE06": 2.75, "screened hybrid": 3.25}, "below_the_conduction_band_eV": {"HSE06": -0.3, "screened hybrid": 0.21}, "notes_on_the_results": {"caution": ["In HSE06 and the screened hybrid the perfect sheet's own level for trapped electrons is deeper than this one or within 0.2 eV of it, so in this step the defect holds them little better, if at all. In HSE06 the charge -1 is never the lowest (negative U)."]}}, {"transition": "(-1/-2)", "caution": "Some of these results are doubtful; see the notes after them.", "from_the_vacuum_eV": {"HSE06": -2.85, "screened hybrid": -2.86}, "above_the_valence_band_eV": {"HSE06": 2.74, "screened hybrid": 3.29}, "below_the_conduction_band_eV": {"HSE06": -0.28, "screened hybrid": 0.17}, "notes_on_the_results": {"caution": ["In HSE06 and the screened hybrid the perfect sheet's own level for trapped electrons is deeper than this one or within 0.2 eV of it, so in this step the defect holds them little better, if at all. In HSE06 the charge -1 is never the lowest (negative U)."]}}, {"transition": "(0/-2)", "from_the_vacuum_eV": {"HSE06": -2.85, "screened hybrid": -2.87, "r²SCAN+rVV10": -2.84, "rev-vdW-DF2": -2.91, "r²SCAN+rVV10 with spin–orbit coupling": -2.84, "r²SCAN+rVV10 in VASP": -2.85}, "above_the_valence_band_eV": {"HSE06": 2.75, "screened hybrid": 3.27, "r²SCAN+rVV10": 2.5, "rev-vdW-DF2": 2.25, "r²SCAN+rVV10 with spin–orbit coupling": 2.5}, "below_the_conduction_band_eV": {"HSE06": -0.29, "screened hybrid": 0.19, "r²SCAN+rVV10": -0.52, "rev-vdW-DF2": -0.59, "r²SCAN+rVV10 with spin–orbit coupling": -0.54}, "notes_on_the_results": {"caution": ["In HSE06 and the screened hybrid the perfect sheet's own level for trapped electrons is deeper than this one or within 0.2 eV of it, so in this step the defect holds them little better, if at all."]}}], "agreement_of_the_methods": "HSE06, r²SCAN+rVV10 and rev-vdW-DF2 agree on the sign of the formation energy from the elements, and span 0.10 eV, or 48% of the largest. HSE06, screened hybrid, r²SCAN+rVV10 and rev-vdW-DF2 agree on its charge at mid-gap. From the vacuum, the 4 functionals' (+2/+1) levels span 1.00 eV, or 41% of HSE06's gap. From the vacuum, the 4 functionals' (+1/0) levels span 0.33 eV, or 13% of HSE06's gap. From the vacuum, the 2 functionals' (0/-1) levels span 0.05 eV, or 2% of HSE06's gap. From the vacuum, the 2 functionals' (-1/-2) levels span 0.01 eV, or 0% of HSE06's gap. From the vacuum, the 4 functionals' (0/-2) levels span 0.07 eV, or 3% of HSE06's gap.", "states": [{"charge": 2, "method": "HSE06", "net_spin_μB": 0, "structure": "One Se lies 0.62 Å outwards and 1.08 Å sideways from a site of S, with 3 Ge at 2.41, 2.65 and 2.70 Å. From it, that site's other neighbours are 1 Ge at 3.99 Å. The sheet bends by 0.3 Å across the cell.", "Bader_charges_e": ["Se -0.61"], "one_electron_levels_in_the_gap_eV": {"HSE06": ["1.58: empty, 58% on Ge, 32% on S, 10% on Se", "2.37: empty, 60% on Ge, 36% on S"], "r²SCAN+rVV10 with spin–orbit coupling": ["0.96 (×2): empty", "1.63 (×2): empty", "1.86 (×2): empty"]}, "charge_correction_eV": 2.58, "nearest_atoms": ["Se -0.28 -0.46 1.35", "Ge 0.36 -0.14 -1.20", "Ge -1.30 -2.43 0.42", "Ge -1.66 1.86 1.22", "Ge 2.26 2.60 0.94", "Ge 2.23 -2.43 1.06", "S -3.47 0.45 0.71", "S -1.48 2.64 -1.03", "S -1.48 -1.71 -1.69", "S 3.79 0.79 0.76", "S 0.33 -3.94 0.74", "S 2.12 -1.74 -1.24"], "next_states_found": [{"higher_by_eV": {"HSE06": 0.5}, "net_spin_μB": 0, "structure": "One Ge lies 1.42 Å inwards and 0.60 Å sideways from a site of Ge, with 2 S at 2.18 and 2.22 Å, 1 Se at 2.38 Å and 1 Ge at 2.45 Å. One Se lies 0.52 Å outwards and 0.31 Å sideways from a site of S, with 3 Ge at 2.38, 2.63 and 2.68 Å. Those two sites are 2.41 Å apart. The sheet bends by 0.5 Å across the cell."}]}, {"charge": 1, "method": "HSE06", "net_spin_μB": 1, "structure": "One Se lies 0.12 Å outwards and 0.19 Å sideways from a site of S, with 3 Ge at 2.52, 2.55 and 2.59 Å. The sheet bends by 0.2 Å across the cell.", "largest_moments_μB": ["Ge 0.32", "S 0.10", "S 0.10", "S 0.09", "Se 0.08"], "Bader_charges_e": ["Se -0.71"], "one_electron_levels_in_the_gap_eV": {"HSE06": ["0.40: down, empty, 47% on S, 46% on Ge, 7% on Se"], "r²SCAN+rVV10 with spin–orbit coupling": ["0.07: empty"]}, "charge_correction_eV": 0.65, "nearest_atoms": ["Se 0.00 0.00 0.97", "Ge 1.88 1.76 1.27", "Ge -1.84 1.75 1.25", "Ge 0.11 -0.47 -1.51", "Ge -1.71 -2.79 0.80", "Ge 1.89 -2.71 1.07", "S 1.80 2.48 -1.00", "S -3.54 0.10 0.81", "S -1.74 2.49 -1.02", "S 1.86 -2.11 -1.25", "S 3.62 0.16 0.87", "S -1.74 -2.07 -1.38"], "next_states_found": [{"higher_by_eV": {"HSE06": 0.39}, "net_spin_μB": 1, "structure": "One Ge lies 1.14 Å inwards and 1.00 Å sideways from a site of Ge, with 2 S at 2.26 and 2.28 Å, 1 Se at 2.29 Å and 1 Ge at 2.63 Å. One Se lies 1.05 Å outwards and 0.66 Å sideways from a site of S, with 2 Ge at 2.29 and 2.54 Å. From it, that site's other neighbours are 1 Ge at 4.01 Å. Those two sites are 2.42 Å apart. The sheet bends by 0.4 Å across the cell."}]}, {"charge": 0, "method": "HSE06", "net_spin_μB": 0, "structure": "One Se lies 0.19 Å outwards and 0.05 Å sideways from a site of S, with 3 Ge at 2.54 Å.", "Bader_charges_e": ["Se -0.73"], "one_electron_levels_in_the_gap_eV": {"HSE06": [], "r²SCAN+rVV10 with spin–orbit coupling": []}, "nearest_atoms": ["Se 0.00 0.00 1.27", "Ge 0.00 -0.67 -1.17", "Ge 1.87 1.71 1.42", "Ge -1.87 1.71 1.42", "S 1.78 2.36 -0.89", "S -1.78 2.36 -0.89", "S 1.78 -2.28 -0.93", "S -1.78 -2.28 -0.93", "Ge 1.78 -3.03 1.35", "Ge -1.78 -3.03 1.35", "S -3.58 0.05 1.08", "S 3.58 0.05 1.08"], "next_states_found": [{"higher_by_eV": {"HSE06": 0.63}, "net_spin_μB": 0, "structure": "One Ge lies 0.76 Å inwards and 1.30 Å sideways from a site of S, with 1 Se at 2.32 Å, 2 S at 2.34 Å and 1 Ge at 2.62 Å. From it, that site's other neighbours are 1 Ge at 3.80 Å. One Se lies 1.24 Å outwards and 0.91 Å sideways from a site of S, with 2 Ge at 2.32 and 2.48 Å. A site of Ge is empty, and around it S–S is 3.58 Å, against 3.54 Å in the perfect sheet. Those two sites are 2.40 Å apart. The sheet bends by 0.4 Å across the cell."}]}, {"charge": -1, "method": "HSE06", "net_spin_μB": 1, "structure": "One Se lies 0.20 Å outwards and 0.19 Å sideways from a site of S, with 3 Ge at 2.49 (×2) and 2.87 Å. The sheet bends by 0.2 Å across the cell.", "largest_moments_μB": ["Ge 0.25", "Ge 0.25", "Se 0.07", "S 0.06"], "Bader_charges_e": ["Se -0.75"], "one_electron_levels_in_the_gap_eV": {"HSE06": ["1.63: up, filled, 64% on Ge, 27% on S, 8% on Se"]}, "charge_correction_eV": 0.64, "nearest_atoms": ["Se 0.00 0.00 1.28", "Ge -0.03 -0.55 -1.15", "Ge -1.84 1.67 1.47", "Ge 2.16 1.87 1.52", "Ge 1.77 -2.86 1.28", "Ge -1.79 -2.87 1.27", "S -1.76 2.46 -0.81", "S 1.83 2.52 -0.77", "S 3.57 -0.06 1.10", "S 1.76 -2.19 -1.01", "S -3.60 0.08 1.03", "S -1.80 -2.22 -1.02"], "next_states_found": [{"higher_by_eV": {"HSE06": 0.21}, "net_spin_μB": 1, "structure": "One Se lies 0.75 Å outwards and 0.65 Å sideways from a site of S, with 2 Ge at 2.49 and 2.53 Å. From it, that site's other neighbours are 1 Ge at 3.03 Å. Around a taken site of S, Ge–Ge has closed from 3.91 to 2.83 Å. The sheet bends by 0.3 Å across the cell."}]}, {"charge": -2, "method": "HSE06", "net_spin_μB": 0, "structure": "One S lies 0.83 Å outwards and 0.60 Å sideways from a site of S, with 2 Ge at 2.31 Å. From it, that site's other neighbours are 1 Ge at 3.05 Å. One Se lies 0.45 Å outwards and 0.17 Å sideways from a site of S, with 3 Ge at 2.51, 2.53 and 2.57 Å. Around a taken site of S, Ge–Ge has closed from 3.91 to 2.81 Å. Those two sites are 3.54 Å apart. Of the host's atoms, these have drawn apart: Ge–S from 2.41 to 3.10 Å and Ge–S from 2.41 to 3.16 Å. The sheet bends by 0.4 Å across the cell.", "Bader_charges_e": ["S -0.94", "Se -0.75"], "one_electron_levels_in_the_gap_eV": {"HSE06": ["0.24: filled, 57% on S, 33% on Ge, 10% on Se", "0.67: filled, 67% on Ge, 31% on S"], "r²SCAN+rVV10 with spin–orbit coupling": ["0.27 (×2): filled", "0.66 (×2): filled"]}, "charge_correction_eV": 2.59, "nearest_atoms": ["S -0.92 1.54 -2.10", "Se 0.92 -1.54 1.37", "Ge -0.99 -0.05 0.50", "Ge 0.48 -1.84 -1.08", "Ge 1.01 2.76 -1.72", "Ge -2.84 2.77 -1.74", "Ge 2.72 0.23 1.19", "Ge -2.38 -1.87 -1.15", "S -2.66 3.31 0.63", "S 0.82 3.31 0.64", "Ge 2.69 -4.42 1.24", "Ge -0.94 -4.40 1.37", "S -4.38 0.87 -1.18", "S 2.55 0.86 -1.14", "S 4.41 -1.45 0.85", "S -0.94 -3.77 -0.92", "S -2.82 -1.52 1.15"], "next_states_found": [{"higher_by_eV": {"HSE06": 0.02}, "net_spin_μB": 0, "structure": "One Se lies 0.58 Å outwards and 0.76 Å sideways from a site of S, with 3 Ge at 2.52, 2.54 and 2.73 Å. From it, that site's other neighbours are 1 Ge at 3.00 Å. Of the host's atoms, these have drawn together: Ge–Ge from 3.91 to 2.62 Å. Of the host's atoms, these have drawn apart: Ge–S from 2.41 to 2.90 Å and Ge–S from 2.41 to 3.31 Å. The sheet bends by 0.3 Å across the cell."}, {"higher_by_eV": {"HSE06": 0.23}, "net_spin_μB": 0, "structure": "One Se lies 0.24 Å outwards and 0.50 Å sideways from a site of S, with 2 Ge at 2.46 Å. From it, that site's other neighbours are 1 Ge at 3.34 Å. Of the host's atoms, these have drawn together: Ge–Ge from 3.54 to 2.57 Å. Of the host's atoms, these have drawn apart: Ge–S from 2.41 to 3.28 Å. The sheet bends by 0.5 Å across the cell."}]}], "lowest_neutral_shapes_of_the_search": [{"method": "r²SCAN+rVV10, roughly, in the small cell", "above_the_lowest_eV": 0.0, "net_spin_μB": 0, "structure": "One Se lies 0.20 Å outwards and 0.05 Å sideways from a site of S, with 3 Ge at 2.53 Å."}, {"method": "r²SCAN+rVV10, roughly, in the small cell", "above_the_lowest_eV": 0.7, "net_spin_μB": 0, "structure": "One Ge lies 0.73 Å inwards and 1.29 Å sideways from a site of S, with 1 Se at 2.32 Å, 2 S at 2.35 Å and 1 Ge at 2.60 Å. From it, that site's other neighbours are 1 Ge at 3.77 Å. One Se lies 1.26 Å outwards and 0.92 Å sideways from a site of S, with 2 Ge at 2.32 and 2.48 Å. A site of Ge is empty, and around it S–S is 3.56 Å, against 3.53 Å in the perfect sheet. Those two sites are 2.41 Å apart. The sheet bends by 0.3 Å across the cell."}, {"method": "r²SCAN+rVV10, roughly, in the small cell", "above_the_lowest_eV": 1.22, "net_spin_μB": 0, "structure": "One Ge lies 0.71 Å inwards and 1.14 Å sideways from a site of S, with 2 S at 2.21 and 2.38 Å, 1 Se at 2.41 Å and 1 Ge at 2.58 Å. From it, that site's other neighbours are 1 Ge at 3.67 Å. One S lies 1.11 Å outwards and 0.23 Å sideways from a site of S, with 2 Ge at 2.21 and 2.35 Å. One Se lies 1.10 Å inwards and 0.27 Å sideways from a site of S, with 3 Ge at 2.41, 2.50 and 2.54 Å. A site of Ge is empty. The sheet bends by 0.4 Å across the cell."}], "run_times": ["r²SCAN+rVV10 single point in our DFT code (48 atoms): 17 s on 4 vCPUs (AMD EPYC).", "r²SCAN+rVV10 rough relaxations of the search, up to eight in turn, in our DFT code, 24 runs (48 atoms): 68 to 1,030 s each on 4 vCPUs (AMD EPYC 9755).", "relaxations with a learned potential, and not DFT (48 atoms): 2 s on one shared H100.", "relaxations with the learned potential PET-MAD, and not DFT (48 atoms): 73 s on 16 vCPUs (AMD EPYC).", "r²SCAN+rVV10 single point in our DFT code, 6 runs (100 atoms): 32 to 105 s each on 16 vCPUs (AMD EPYC, AMD EPYC 9755, Intel Xeon, Intel Xeon 6975P-C).", "r²SCAN+rVV10 relaxation in our DFT code, 16 runs (100 atoms): 85 to 412 s each on 16 vCPUs (AMD EPYC 9755, Intel Xeon 6975P-C).", "HSE06 single point in our DFT code (100 atoms): 12 s on one H200.", "HSE06 relaxation in our DFT code, 18 runs (100 atoms): 11 to 35 s each on one H100.", "HSE06 search for a lower electronic state in our DFT code, 6 runs (100 atoms): 26 to 40 s each on one H100.", "r²SCAN+rVV10 search for a lower electronic state in our DFT code, 5 runs (100 atoms): 168 to 232 s each on 16 vCPUs (AMD EPYC 9755, Intel Xeon 6975P-C).", "screened hybrid single point in our DFT code (100 atoms): 23 s on one H200.", "screened hybrid single point with a search for a lower electronic state in our DFT code, 5 runs (100 atoms): 35 to 77 s each on one H100.", "rev-vdW-DF2 single point in our DFT code (100 atoms): 49 s on 16 vCPUs (Intel Xeon).", "rev-vdW-DF2 relaxation with a search for a lower electronic state in our DFT code, 5 runs (100 atoms): 89 to 346 s each on 16 vCPUs (AMD EPYC 9755, Intel Xeon 6975P-C, Intel Xeon Platinum 8488C).", "r²SCAN+rVV10 spin–orbit single point in our DFT code (100 atoms): 9 s on one H200.", "r²SCAN+rVV10 spin–orbit single point with a search for a lower electronic state in our DFT code, 4 runs (100 atoms): 11 to 30 s each on one H100."]}